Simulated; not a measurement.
{"series": "Core levels after adsorption of water and the alcohols, ROH, on Ru(0001), with a quarter layer of O in hcp hollows (2×2)", "what_changes": "the group R", "about": "These values are gathered from the members' own records, and the series may have further members that aren't given here. A pair of members is compared in the methods that have both. The methods disagree on it if two put it in opposite orders, each by more than any stated margin, and it's otherwise too close to tell if one is within that margin. Signs are counted likewise. A percentage is null where the mean size is within the margin. Agreement between methods doesn't show that they're right.", "quantities": [{"quantity": "O 1s binding energy from the Fermi level, in eV", "methods_and_checks": ["Plane-wave PAW DFT in VASP 6.6.1, as the difference of total energies with and without a core hole, corrected on a surface for the hole's periodic images. Each functional takes the same structure, which r²SCAN+rVV10 in our DFT code relaxed, mostly from a learned potential's proposal. Each element's binding energies are tied to one measured line, so the functionals' agreement on their size shows little, and it's their changes between members that test them. The runs have a frozen core, and on our test molecules r²SCAN's 2p shifts of Al, Si, P and S were on average 6 to 7% larger than all-electron PySCF's, by up to 0.6 eV, and some metals' were off by as large a share or more. A small shift whose initial- and final-state parts nearly cancel can be off by a larger one. A member with unlike atoms of an element gives the sort that its note names. Unless the quantity names an element, that atom can be of another element from one member to the next, as the one that binds comes first. Outside metals each face has its own zero, its vacuum level, so a change of binding energy between faces includes that of their potentials, and spectra wouldn't show it as it stands. Members can differ in their site and coverage, and their own records have the known errors."], "members": [{"member": "H2O", "note": "1s of O in H2O, bonded to 2 H, and to Ru of the surface", "r²SCAN": 533.67, "RPBE": 533.6, "PBEsol": 533.54}, {"member": "MeOH", "note": "1s of O in MeOH, bonded to H and C, and to Ru of the surface", "r²SCAN": 533.25, "RPBE": 533.23, "PBEsol": 533.22}, {"member": "EtOH", "note": "1s of O in EtOH, bonded to H and C, and to Ru of the surface", "r²SCAN": 533.07, "RPBE": 533.07, "PBEsol": 533.07}, {"member": "iPrOH", "note": "1s of O in iPrOH, bonded to H and C, and to Ru of the surface", "r²SCAN": 532.94, "RPBE": 532.95, "PBEsol": 532.96}, {"member": "BuOH", "note": "1s of O in BuOH, bonded to H and C, and to Ru of the surface; its sort is unchecked against measurements", "r²SCAN": 532.87, "RPBE": 532.86, "PBEsol": 532.87}, {"member": "tBuOH", "note": "1s of O in tBuOH, bonded to H and C, and to Ru of the surface; its sort is unchecked against measurements", "r²SCAN": 532.55, "RPBE": 532.55, "PBEsol": 532.56}], "agreement": {"margin": 0.1, "all methods": {"on_each_member's_sign": {"agree": 6, "disagree": 0}, "on_each_pair's_order": {"agree": 14, "disagree": 0, "too_close_to_tell": 1}}, "RPBE against r²SCAN": {"on_each_member's_sign": {"agree": 6, "disagree": 0}, "on_each_pair's_order": {"agree": 14, "disagree": 0, "too_close_to_tell": 1}, "mean_difference": -0.015, "mean_absolute_difference_as_percent_of_the_mean_size": 0.0, "mean_absolute_difference_in_changes_between_members_as_percent_of_their_mean_size": 6.8}, "PBEsol against r²SCAN": {"on_each_member's_sign": {"agree": 6, "disagree": 0}, "on_each_pair's_order": {"agree": 14, "disagree": 0, "too_close_to_tell": 1}, "mean_difference": -0.0217, "mean_absolute_difference_as_percent_of_the_mean_size": 0.0, "mean_absolute_difference_in_changes_between_members_as_percent_of_their_mean_size": 12.7}}}, {"quantity": "shift of the named atom's line from the free molecule's, in eV", "methods_and_checks": ["Plane-wave PAW DFT in VASP 6.6.1, as the difference of total energies with and without a core hole, corrected on a surface for the hole's periodic images. Each functional takes the same structure, which r²SCAN+rVV10 in our DFT code relaxed, mostly from a learned potential's proposal. Each element's binding energies are tied to one measured line, so the functionals' agreement on their size shows little, and it's their changes between members that test them. The runs have a frozen core, and on our test molecules r²SCAN's 2p shifts of Al, Si, P and S were on average 6 to 7% larger than all-electron PySCF's, by up to 0.6 eV, and some metals' were off by as large a share or more. A small shift whose initial- and final-state parts nearly cancel can be off by a larger one. A member with unlike atoms of an element gives the sort that its note names. Unless the quantity names an element, that atom can be of another element from one member to the next, as the one that binds comes first. Outside metals each face has its own zero, its vacuum level, so a change of binding energy between faces includes that of their potentials, and spectra wouldn't show it as it stands. Members can differ in their site and coverage, and their own records have the known errors."], "members": [{"member": "H2O", "note": "1s of O in H2O, bonded to 2 H, and to Ru of the surface; counted from free H2O's O bonded to 2 H", "r²SCAN": -1.02, "RPBE": -1.28, "PBEsol": -1.06}, {"member": "MeOH", "note": "1s of O in MeOH, bonded to H and C, and to Ru of the surface; counted from free MeOH's O bonded to H and C", "r²SCAN": -0.64, "RPBE": -0.83, "PBEsol": -0.65}, {"member": "EtOH", "note": "1s of O in EtOH, bonded to H and C, and to Ru of the surface; counted from free EtOH's O bonded to H and C", "r²SCAN": -0.48, "RPBE": -0.64, "PBEsol": -0.46}, {"member": "iPrOH", "note": "1s of O in iPrOH, bonded to H and C, and to Ru of the surface; counted from free iPrOH's O bonded to H and C", "r²SCAN": -0.34, "RPBE": -0.48, "PBEsol": -0.3}, {"member": "BuOH", "note": "1s of O in BuOH, bonded to H and C, and to Ru of the surface; counted from free BuOH's O bonded to H and C; its sort is unchecked against measurements", "r²SCAN": -0.56, "RPBE": -0.71, "PBEsol": -0.53}, {"member": "tBuOH", "note": "1s of O in tBuOH, bonded to H and C, and to Ru of the surface; counted from free tBuOH's O bonded to H and C; its sort is unchecked against measurements", "r²SCAN": -0.52, "RPBE": -0.66, "PBEsol": -0.48}], "agreement": {"margin": 0.1, "all methods": {"on_each_member's_sign": {"agree": 6, "disagree": 0}, "on_each_pair's_order": {"agree": 11, "disagree": 0, "too_close_to_tell": 4}}, "RPBE against r²SCAN": {"on_each_member's_sign": {"agree": 6, "disagree": 0}, "on_each_pair's_order": {"agree": 11, "disagree": 0, "too_close_to_tell": 4}, "mean_difference": -0.173, "mean_absolute_difference_as_percent_of_the_mean_size": 29.2, "mean_absolute_difference_in_changes_between_members_as_percent_of_their_mean_size": 19.4}, "PBEsol against r²SCAN": {"on_each_member's_sign": {"agree": 6, "disagree": 0}, "on_each_pair's_order": {"agree": 11, "disagree": 0, "too_close_to_tell": 4}, "mean_difference": 0.0133, "mean_absolute_difference_as_percent_of_the_mean_size": 5.1, "mean_absolute_difference_in_changes_between_members_as_percent_of_their_mean_size": 14.3}}}, {"quantity": "shift from the substrate's own line, of a surface atom that the species has changed, in eV", "methods_and_checks": ["Plane-wave PAW DFT in VASP 6.6.1, as the difference of total energies with and without a core hole, corrected on a surface for the hole's periodic images. Each functional takes the same structure, which r²SCAN+rVV10 in our DFT code relaxed, mostly from a learned potential's proposal. Each element's binding energies are tied to one measured line, so the functionals' agreement on their size shows little, and it's their changes between members that test them. The runs have a frozen core, and on our test molecules r²SCAN's 2p shifts of Al, Si, P and S were on average 6 to 7% larger than all-electron PySCF's, by up to 0.6 eV, and some metals' were off by as large a share or more. A small shift whose initial- and final-state parts nearly cancel can be off by a larger one. A member with unlike atoms of an element gives the sort that its note names. Unless the quantity names an element, that atom can be of another element from one member to the next, as the one that binds comes first. Outside metals each face has its own zero, its vacuum level, so a change of binding energy between faces includes that of their potentials, and spectra wouldn't show it as it stands. Members can differ in their site and coverage, and their own records have the known errors."], "members": [{"member": "H2O", "note": "3d5/2 of surface Ru bonded to 9 Ru, and to O of the species", "r²SCAN": -0.3, "RPBE": -0.28, "PBEsol": -0.25}, {"member": "MeOH", "note": "3d5/2 of surface Ru bonded to 9 Ru, and to O of the species", "r²SCAN": -0.29, "RPBE": -0.28, "PBEsol": -0.24}, {"member": "EtOH", "note": "3d5/2 of surface Ru bonded to 9 Ru, and to O of the species", "r²SCAN": -0.29, "RPBE": -0.27, "PBEsol": -0.24}, {"member": "iPrOH", "note": "3d5/2 of surface Ru bonded to 9 Ru, and to O of the species", "r²SCAN": -0.28, "RPBE": -0.26, "PBEsol": -0.23}, {"member": "BuOH", "note": "3d5/2 of surface Ru bonded to 9 Ru, and to O of the species; its sort is unchecked against measurements", "r²SCAN": -0.31, "RPBE": -0.29, "PBEsol": -0.25}, {"member": "tBuOH", "note": "3d5/2 of surface Ru bonded to 9 Ru, and to O of the species; its sort is unchecked against measurements", "r²SCAN": -0.31, "RPBE": -0.3, "PBEsol": -0.26}], "agreement": {"margin": 0.1, "all methods": {"on_each_member's_sign": {"agree": 6, "disagree": 0}, "on_each_pair's_order": {"agree": 0, "disagree": 0, "too_close_to_tell": 15}}, "RPBE against r²SCAN": {"on_each_member's_sign": {"agree": 6, "disagree": 0}, "on_each_pair's_order": {"agree": 0, "disagree": 0, "too_close_to_tell": 15}, "mean_difference": 0.0167, "mean_absolute_difference_as_percent_of_the_mean_size": 5.6, "mean_absolute_difference_in_changes_between_members_as_percent_of_their_mean_size": null}, "PBEsol against r²SCAN": {"on_each_member's_sign": {"agree": 6, "disagree": 0}, "on_each_pair's_order": {"agree": 0, "disagree": 0, "too_close_to_tell": 15}, "mean_difference": 0.0517, "mean_absolute_difference_as_percent_of_the_mean_size": 17.4, "mean_absolute_difference_in_changes_between_members_as_percent_of_their_mean_size": null}}}, {"quantity": "C 1s binding energy from the Fermi level, in eV", "methods_and_checks": ["Plane-wave PAW DFT in VASP 6.6.1, as the difference of total energies with and without a core hole, corrected on a surface for the hole's periodic images. Each functional takes the same structure, which r²SCAN+rVV10 in our DFT code relaxed, mostly from a learned potential's proposal. Each element's binding energies are tied to one measured line, so the functionals' agreement on their size shows little, and it's their changes between members that test them. The runs have a frozen core, and on our test molecules r²SCAN's 2p shifts of Al, Si, P and S were on average 6 to 7% larger than all-electron PySCF's, by up to 0.6 eV, and some metals' were off by as large a share or more. A small shift whose initial- and final-state parts nearly cancel can be off by a larger one. A member with unlike atoms of an element gives the sort that its note names. Unless the quantity names an element, that atom can be of another element from one member to the next, as the one that binds comes first. Outside metals each face has its own zero, its vacuum level, so a change of binding energy between faces includes that of their potentials, and spectra wouldn't show it as it stands. Members can differ in their site and coverage, and their own records have the known errors."], "members": [{"member": "MeOH", "note": "1s of C in MeOH, bonded to 3 H and O", "r²SCAN": 286.34, "RPBE": 286.31, "PBEsol": 286.16}, {"member": "EtOH", "note": "1s of C in EtOH, bonded to 2 H, O and C", "r²SCAN": 286.43, "RPBE": 286.4, "PBEsol": 286.32}, {"member": "iPrOH", "note": "1s of C in iPrOH, bonded to H, O and 2 C", "r²SCAN": 286.44, "RPBE": 286.43, "PBEsol": 286.38}, {"member": "BuOH", "note": "1s of C in BuOH, bonded to 2 H, O and C; its sort is unchecked against measurements", "r²SCAN": 286.19, "RPBE": 286.16, "PBEsol": 286.08}, {"member": "tBuOH", "note": "1s of C in tBuOH, bonded to O and 3 C; its own record has a doubt; its sort is unchecked against measurements. With a hole in every cell the work function is under 2 eV, so the species probably draws too many electrons.", "r²SCAN": 286.63, "RPBE": 286.62, "PBEsol": 286.61}], "agreement": {"margin": 0.1, "all methods": {"on_each_member's_sign": {"agree": 5, "disagree": 0}, "on_each_pair's_order": {"agree": 6, "disagree": 0, "too_close_to_tell": 4}}, "RPBE against r²SCAN": {"on_each_member's_sign": {"agree": 5, "disagree": 0}, "on_each_pair's_order": {"agree": 7, "disagree": 0, "too_close_to_tell": 3}, "mean_difference": -0.022, "mean_absolute_difference_as_percent_of_the_mean_size": 0.0, "mean_absolute_difference_in_changes_between_members_as_percent_of_their_mean_size": 6.1}, "PBEsol against r²SCAN": {"on_each_member's_sign": {"agree": 5, "disagree": 0}, "on_each_pair's_order": {"agree": 6, "disagree": 0, "too_close_to_tell": 4}, "mean_difference": -0.096, "mean_absolute_difference_as_percent_of_the_mean_size": 0.0, "mean_absolute_difference_in_changes_between_members_as_percent_of_their_mean_size": 37.8}}}]}